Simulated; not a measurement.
{"formula": "CuBS2", "space_group": "P2_1", "property": "relaxed structure and formation energy", "method": {"name": "r²SCAN", "program": "dft", "known_error": "On compounds other than oxides and halides in our tests, it missed measured formation enthalpies by 0.06 eV per atom and volumes by 1.6% on average. Its competing phases and elements may have used one too. Put on one zero, their energies agreed within 0.13 meV per atom in nine of ten, but about one magnetic run in fifty ended in another state."}, "notes": ["A learned potential took the relaxation's first steps, and DFT finished it. No distortion of lower symmetry was looked for, except any that an order of spins or orbitals brings, so the crystal may be unstable against one.", "The hull is built from a list of measured and predicted phases of these elements, in the same method. Most of those were relaxed by a learned potential and then loosely by DFT, which in a few left the potential's cell as it was.", "In our tests the cohesive energies of 22 transition metals missed by 0.4 eV per atom on average, and a compound carries its elements' errors in proportion.", "A label such as S1 counts that element's sites, in the structure's order.", "The formation energy is relative to fcc Cu, α-rhombohedral B and orthorhombic S₈.", "r²SCAN puts Cu's and Ag's filled d levels too high, so such a compound's gap is typically 0.6 to 1.1 eV too narrow, and can close."], "structure": {"cell": {"a": 3.927, "b": 4.74, "c": 6.786, "beta": 91.99}, "sites": [["Cu", "2a", 0.2232, 0, 0.1465], ["B", "2a", 0.0788, 0.1446, 0.63], ["S", "2a", 0.1968, 0.3287, 0.3977], ["S", "2a", 0.2686, 0.2554, 0.8613]], "relaxed_in": "r²SCAN", "before_relaxation": {"source": "a calculated one from the Alexandria database", "space_group": "P2_1", "cell": {"a": 3.988, "b": 4.732, "c": 6.787, "beta": 91.45}, "sites": [["Cu", "2a", 0.2161, 0, 0.1514], ["B", "2a", 0.072, 0.1577, 0.6323], ["S", "2a", 0.1986, 0.3402, 0.3997], ["S", "2a", 0.2729, 0.2579, 0.8628]]}}, "values": {"formation_energy_eV_per_atom": -0.378, "energy_above_hull_meV_per_atom": 68, "cohesive_energy_eV_per_atom": 4.38, "band_gap_eV": 1.2, "gap_is_direct": false, "least_direct_gap_eV": 1.21, "density_g_per_cm3": 3.64, "volume_Å3_per_atom": 15.78, "magnetic_order": "none", "dimensions_of_bonding": 3, "is_polar": true, "nearest_neighbours_Å": {"B–S": 1.79, "Cu–S": 2.25}, "neighbours": {"Cu": "4 S (1 at 2.25, 1 at 2.30 and 2 at 2.31 Å) and 1 B at 2.58 Å", "B": "3 S (1 at 1.79, 1 at 1.85 and 1 at 1.87 Å) and 1 Cu at 2.58 Å", "S1": "2 B at 1.85 and 1.87 Å (108° apart) and 1 Cu at 2.31 Å", "S2": "1 B at 1.79 Å and 3 Cu (1 at 2.25, 1 at 2.30 and 1 at 2.31 Å)"}, "shortest_distances_of_other_pairs_Å": {"Cu–Cu": 3.52}, "lowest_mixture_of_other_formulas": [{"formula": "Cu2BS3", "space_group": "Cc", "share_of_atoms": 0.75, "formation_energy_eV_per_atom": -0.414, "structure_is_by_analogy": true}, {"formula": "BS", "space_group": "C2/m", "share_of_atoms": 0.25, "formation_energy_eV_per_atom": -0.479, "structure_is_from": "our own calculations"}], "energy_above_that_mixture_meV_per_atom": 52}, "measured": ["Measured on CuBS2 (I-42d): band gap 3.61 eV (powder, UV-Vis diffuse reflectance).", "Measured on CuBS2 (I-42d): optical gap 3.61 eV (at an unstated temperature, by diffuse reflectance, on a powder)."], "notes_on_the_results": {"notes": ["Through its 4 S, Cu shares corners with 6 Cu (Cu–S–Cu 102 to 119°) and 5 B. Through its 3 S, B shares corners with 5 Cu and 2 B (B–S–B 108°).", "The crystal lies 68 meV per atom above another structure of this formula, one from the Materials Project in space group I-42d. That structure has a formation energy of −0.446 eV per atom and 14.1 Å³ per atom, and is listed with 8 atoms in its primitive cell. On its own mesh of k-points, that structure's gap is 1.9 eV in r²SCAN. The Materials Project or the COD lists a sample in that space group.", "No moments survive from a start with parallel spins.", "The band gap is indirect, from a point near k = (0.05, 0.32, 0.12) to a point near k = (0.01, 0.28, 0.09). At their nearest, the two edges' k-points lie 0.08 Å⁻¹ apart. The least direct gap lies at a point near k = (0.03, 0.29, 0.11). Here k is in the reciprocal axes of the conventional cell."]}, "run_times": {"relaxation_and_ground_state": ["The learned potential PET-MAD, first guess at the structure, which DFT may not use (8 atoms): 14 s on 4 vCPUs (AMD EPYC).", "r²SCAN single point, 2 runs (8 atoms): 11 s (72 k-points, spin-polarised) and 12 s (280 k-points) on 4 vCPUs (AMD EPYC).", "r²SCAN relaxation (8 atoms, 72 k-points, 7 steps): 15 s on 4 vCPUs (AMD EPYC).", "r²SCAN single point with band energies, 4 runs (8 atoms, 72 k-points): from 7 s (bands at 17 k-points) to 13 s (bands at 162 k-points) on 4 vCPUs (AMD EPYC), summing to 37 s.", "Together these used 5.9 vCPU-minutes."]}}